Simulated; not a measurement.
{"formula": "Tl2PbBr2F2", "space_group": "I4/mmm", "property": "relaxed structure and formation energy", "method": {"name": "r²SCAN+rVV10", "program": "dft"}, "notes": ["A learned potential took the relaxation's first steps, and DFT finished it. No distortion of lower symmetry was looked for, except any that an order of spins or orbitals brings, so the crystal may be unstable against one.", "The values with spin–orbit coupling rest on a further run, with no atom moved. All the others leave it out. In our tests on four compounds of Pb, formation energies lay 0.12 eV per atom below measured enthalpies on average without the coupling, and 0.03 below with it.", "The hull is built from a list of measured and predicted phases of these elements, in the same method. Most of those were relaxed by a learned potential and then loosely by DFT, which in a few left the potential's cell as it was.", "Without spin–orbit coupling, which lowers free atoms of Tl, Pb, Bi and Po, the cohesive energy is too high.", "The formation energy is relative to hcp Tl, fcc Pb, solid Br₂ and F₂ molecules.", "Our list of phases has no other structure of this formula, so none was compared.", "Without spin–orbit coupling, the gap in r²SCAN+rVV10 of a halide of Tl or Pb is typically about 10% too narrow.", "With spin–orbit coupling a gap in r²SCAN+rVV10 is usually too narrow, so it needn't be nearer the real one than the gap without."], "structure": {"cell": {"a": 4.744, "c": 16.81}, "sites": [["Tl", "4e", 0, 0, 0.3699], ["Pb", "2a", 0, 0, 0], ["Br", "4e", 0, 0, 0.1803], ["F", "4c", 0, 0.5, 0]], "relaxed_in": "r²SCAN+rVV10", "before_relaxation": {"source": "a calculated one from the Alexandria database", "space_group": "I4/mmm", "cell": {"a": 4.839, "c": 17.613}, "sites": [["Tl", "4e", 0, 0, 0.3623], ["Pb", "2a", 0, 0, 0], ["Br", "4e", 0, 0, 0.1761], ["F", "4c", 0, 0.5, 0]]}}, "values": {"formation_energy_eV_per_atom": -1.576, "energy_above_hull_meV_per_atom": 80, "cohesive_energy_eV_per_atom": 3.37, "band_gap_eV": 2.85, "gap_is_direct": false, "least_direct_gap_eV": 3.19, "density_g_per_cm3": 7.14, "volume_Å3_per_atom": 27.02, "magnetic_order": "none", "formation_energy_with_spin_orbit_eV_per_atom": -1.476, "band_gap_with_spin_orbit_eV": 2.5, "least_direct_gap_with_spin_orbit_eV": 2.54, "dimensions_of_bonding": 3, "is_polar": false, "nearest_neighbours_Å": {"Pb–F": 2.37, "Pb–Br": 3.03, "Tl–Br": 3.19}, "neighbours": {"Tl": "5 Br (1 at 3.19 and 4 at 3.46 Å)", "Pb": "4 F at 2.37 Å and 2 Br at 3.03 Å [PbF₄Br₂ octahedron]", "Br": "1 Pb at 3.03 Å and 5 Tl (1 at 3.19 and 4 at 3.46 Å)", "F": "2 Pb at 2.37 Å (180° apart)"}, "shortest_distances_of_other_pairs_Å": {"Tl–F": 3.23}, "lowest_mixture_of_other_formulas": [{"formula": "TlBr", "space_group": "Pm-3m", "share_of_atoms": 0.571, "formation_energy_eV_per_atom": -0.954, "structure_is_from": "the Materials Project"}, {"formula": "PbF2", "space_group": "Pnma", "share_of_atoms": 0.429, "formation_energy_eV_per_atom": -2.591, "structure_is_from": "the Materials Project"}], "energy_above_that_mixture_meV_per_atom": 80}, "notes_on_the_results": {"notes": ["Through its 5 Br, Tl shares edges with 8 Tl, and corners with 4 Tl (Tl–Br–Tl 152°) and 5 Pb. Through its 2 Br and 4 F, Pb shares corners with 10 Tl and 4 Pb (Pb–F–Pb 180°).", "No moments survive from a start with parallel spins.", "The band gap is indirect, from the zone-boundary point k = (0.5, 0.5, 0) to a point near k = (0.5, 0.22, 0.5). The least direct gap lies at the zone-boundary point k = (0.5, 0.5, 0). Here k is in the reciprocal axes of the conventional cell."], "on_the_method": {"known_error": "On compounds with a large volume per atom in our tests, it missed measured formation enthalpies by 0.06 eV per atom and volumes by 1.7% on average. Its competing phases and elements may have used any of our builds. Put on one zero, their energies agreed within 0.13 meV per atom in nine of ten, but about one magnetic run in fifty ended in another state."}}, "run_times": {"relaxation_and_ground_state": ["The learned potential PET-MAD, first guess at the structure, which DFT may not use (7 atoms): 16 s on 4 vCPUs (AMD EPYC).", "r²SCAN+rVV10 single point, 2 runs (7 atoms): 7 s (36 k-points) and 9 s (75 k-points, spin-polarised) on 4 vCPUs (Intel Xeon).", "r²SCAN+rVV10 relaxation (7 atoms, 75 k-points, 6 steps): 16 s on 4 vCPUs (Intel Xeon).", "r²SCAN+rVV10 relaxation (7 atoms, 243 k-points, 3 steps): 6 s on 16 vCPUs (AMD EPYC).", "r²SCAN+rVV10 single point with band energies, 2 runs (7 atoms, 75 k-points): 7 s (bands at 13 k-points) and 10 s (bands at 40 k-points) on 4 vCPUs (Intel Xeon).", "r²SCAN+rVV10+SOC single point with band energies (7 atoms, 36 k-points, bands at 9 k-points): 16 s on 4 vCPUs (Intel Xeon).", "r²SCAN+rVV10+SOC single point with band energies (7 atoms, 36 k-points, with a search for the band edges over many further k-points): 6 s on 16 vCPUs (Intel Xeon).", "Together these used 8.6 vCPU-minutes."]}}